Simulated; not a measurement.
{"formula": "AgPtF6", "space_group": "P-1", "property": "band gap and magnetic moments under pressure", "method": {"name": "r²SCAN, from cells of slightly less and more volume with the shape and atoms relaxed, at 0 K", "program": "dft", "known_error": "In our tests of r²SCAN on nine mostly stiff crystals without moments, the gap's dE/d ln V was on average 1.0 eV from the measured one and its dE/dP 7 meV per GPa, though a soft crystal's error per GPa can be many times that, and those tests say nothing of a magnet's slopes."}, "notes": ["The remaining notes are on the crystal's structure and ground state.", "The ground state's two gaps alone don't show whether spin–orbit coupling has inverted the bands.", "r²SCAN can choose the wrong magnetic order, or give one to a crystal that really has none."], "caution": "Some of these results are doubtful; see the notes after them.", "values": {"gap_slope_with_pressure_meV_per_GPa": 11.5, "gap_slope_with_log_volume_eV": -0.39, "least_direct_gap_slope_with_log_volume_eV": -0.36, "log_moment_slope_with_log_volume": 0.0, "hydrostatic_bulk_modulus_GPa": 33.9}, "structure": {"cell": {"a": 5.009, "b": 5.062, "c": 10.194, "alpha": 77.09, "beta": 77.55, "gamma": 60.73}, "sites": [["Ag", "1a", 0, 0, 0], ["Ag", "1h", 0.5, 0.5, 0.5], ["Pt", "2i", 0.2013, 0.2867, 0.2497], ["F", "2i", 0.0796, 0.6653, 0.8677], ["F", "2i", 0.1356, 0.4332, 0.634], ["F", "2i", 0.1516, 0.9529, 0.3623], ["F", "2i", 0.2659, 0.6228, 0.1367], ["F", "2i", 0.4669, 0.9833, 0.8657], ["F", "2i", 0.49, 0.2275, 0.3667]], "relaxed_in": "r²SCAN", "starting_structure": "a calculated one from the Materials Cloud three-dimensional crystals database, as copied in the data set Massive Atomic Diversity"}, "ground_state": {"method": "r²SCAN", "program": "dft", "energy_above_hull_meV_per_atom": 0, "band_gap_eV": 0.33, "band_gap_with_spin_orbit_eV": 0.27, "magnetic_order": "ferromagnetic"}, "notes_on_the_results": {"notes": ["With 1% less and more volume (steps of 0.01 in ln V), and the shape and atoms relaxed, in the same magnetic order, the pressure changes by +0.36 and −0.32 GPa, which is a bulk modulus of 33.9 GPa. Each 1% of volume changes a by 0.38%, b by 0.43% and c by 0.14%, and the angles too.", "The r²SCAN gap changes by +4 meV when squeezed and by −4 meV when stretched, so dE/d ln V is −0.39 eV and dE/dP is 11.5 meV per GPa.", "The least direct gap changes by +4 meV when squeezed and by −4 meV when stretched, so its dE/d ln V is −0.36 eV and its dE/dP is 10.5 meV per GPa.", "The integral of the spin density's size, which is 0.14 μB per atom, changes by 0.00% when squeezed and by 0.00% when stretched, so d ln m/d ln V is 0.00. The net moment doesn't change.", "A slope of under 1 eV in the volume is within the method's error, so even its sign is unsure.", "Spin–orbit coupling may invert the bands, and these values, which leave it out, could then be far off.", "The remaining notes are on the crystal's structure and ground state.", "Without a U, the gap in r²SCAN of a compound with moments on an open d shell can be several times too narrow."]}, "run_times": {"this_property": ["r²SCAN relaxation in a fixed cell, 11 runs (16 atoms, 192 k-points, spin-polarised): from 21 s (1 step) to 74 s (6 steps) on 16 vCPUs (AMD EPYC), summing to 8.9 min.", "r²SCAN single point with band energies, 3 runs (16 atoms, 192 k-points, bands at 55 k-points, spin-polarised): 20 to 25 s each on 16 vCPUs (AMD EPYC), summing to 68 s.", "Together these used 2.7 vCPU-hours."]}}